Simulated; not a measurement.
{"formula": "YGaF6", "space_group": "C2/m", "property": "relaxed structure and formation energy", "method": {"name": "r²SCAN+rVV10", "program": "dft", "known_error": "On layered crystals in our tests, it missed measured formation enthalpies by 0.08 eV per atom and volumes by 1.9% on average; but in 131 F-rich crystals, r²SCAN+rVV10, mostly without a U, made every volume smaller than the measured one, by 6% on average. Its competing phases and elements may have used any of our builds. Put on one zero, their energies agreed within 0.13 meV per atom in nine of ten, but about one magnetic run in fifty ended in another state."}, "notes": ["A learned potential took the relaxation's first steps, and DFT finished it. No distortion of lower symmetry was looked for, except any that an order of spins or orbitals brings, so the crystal may be unstable against one.", "The hull is built from a list of measured and predicted phases of these elements, in the same method. Most of those were relaxed by a learned potential and then loosely by DFT, which in a few left the potential's cell as it was.", "In our tests the cohesive energies of 22 transition metals missed by 0.4 eV per atom on average, and a compound carries its elements' errors in proportion.", "A label such as F1 counts that element's sites, in the structure's order.", "The gap of a halide in r²SCAN+rVV10 is typically 25 to 35% too narrow, by our tests."], "caution": "Some of these results are doubtful; see the notes after them.", "values": {"formation_energy_eV_per_atom": -3.625, "energy_above_hull_meV_per_atom": 119, "cohesive_energy_eV_per_atom": 5.21, "band_gap_eV": 7.0, "gap_is_direct": false, "least_direct_gap_eV": 7.09, "density_g_per_cm3": 4.51, "volume_Å3_per_atom": 12.54, "magnetic_order": "none", "dimensions_of_bonding": 2, "is_polar": false, "nearest_neighbours_Å": {"Ga–F": 1.86, "Y–F": 2.15}, "neighbours": {"Y": "6 F (2 at 2.15 and 4 at 2.24 Å) [YF₆ octahedron, angles 67 to 113°]", "Ga": "6 F (2 at 1.86 and 4 at 1.90 Å) [GaF₆ octahedron, angles 82 to 98°]", "F1": "1 Ga at 1.86 Å and 1 Y at 2.15 Å", "F2": "1 Ga at 1.90 Å and 1 Y at 2.24 Å"}, "shortest_distances_of_other_pairs_Å": {"Y–Ga": 3.26}, "lowest_mixture_of_other_formulas": [{"formula": "GaF3", "space_group": "R-3c", "share_of_atoms": 0.5, "formation_energy_eV_per_atom": -2.944, "structure_is_from": "the Materials Project"}, {"formula": "YF3", "space_group": "Pnma", "share_of_atoms": 0.5, "formation_energy_eV_per_atom": -4.542, "structure_is_from": "the Materials Project"}], "energy_above_that_mixture_meV_per_atom": 119}, "structure": {"cell": {"a": 5.285, "b": 7.758, "c": 4.99, "beta": 101.28}, "sites": [["Y", "2a", 0, 0, 0], ["Ga", "2d", 0, 0.5, 0.5], ["F", "4i", 0.2274, 0, 0.6871], ["F", "8j", 0.1848, 0.3395, 0.7541]], "relaxed_in": "r²SCAN+rVV10", "before_relaxation": {"source": "a calculated one from the Alexandria database", "space_group": "C2/m", "cell": {"a": 5.333, "b": 8.449, "c": 5.154, "beta": 102.1}, "sites": [["Y", "2a", 0, 0, 0], ["Ga", "2d", 0, 0.5, 0.5], ["F", "4i", 0.2423, 0, 0.7083], ["F", "8j", 0.2007, 0.3498, 0.7417]]}}, "notes_on_the_results": {"notes": ["In a separate calculation of its elastic constants at 0 K, a strain lowered the structure's energy, so it came out mechanically unstable. These values are for it undistorted.", "Through its 6 F, Y shares edges with 2 Ga, and corners with 2 Ga. Through its 6 F, Ga shares edges with 2 Y, and corners with 2 Y.", "The strongest bonds, judged by their lengths, form layers, and the shortest contact between those is F–F at 2.67 Å. The longer bonds between the layers, of which the shortest is Y–F at 3.14 Å, would make it count as three-dimensional if all were about 0.1 Å shorter, so calling it layered says little about how firmly the layers hold.", "The formation energy is relative to hcp Y (ferromagnetic in r²SCAN+rVV10, unlike the real metal; the moments lower that metal by about 40 meV per Y atom), α-Ga and F₂ molecules.", "Another structure of this formula, one from Alexandria in space group Fm-3m, lies 41 meV per atom below the crystal. That structure has a formation energy of −3.665 eV per atom and 16.6 Å³ per atom, and is listed with 8 atoms in its primitive cell. On its own mesh of k-points, that structure's gap is 7.5 eV in r²SCAN+rVV10.", "No moments survive from a start with parallel spins.", "The band gap is indirect, from the zone-boundary point k = (0, 0, 0.5) to Γ. The least direct gap lies at Γ. Here k is in the reciprocal axes of the conventional cell."]}, "run_times": {"relaxation_and_ground_state": ["The learned potential PET-MAD, first guess at the structure, which DFT may not use (8 atoms): 13 s on 4 vCPUs (AMD EPYC).", "r²SCAN+rVV10 single point (8 atoms, 84 k-points, spin-polarised): 8 s on 4 vCPUs (AMD EPYC).", "r²SCAN+rVV10 relaxation (8 atoms, 84 k-points, 8 steps): 15 s on 4 vCPUs (AMD EPYC).", "r²SCAN+rVV10 relaxation (8 atoms, 392 k-points, 2 steps): 7 s on 16 vCPUs (AMD EPYC).", "r²SCAN+rVV10 single point with band energies (8 atoms, 96 k-points, bands at 189 k-points): 5 s on 16 vCPUs (AMD EPYC).", "r²SCAN+rVV10 single point with band energies (8 atoms, 96 k-points, bands at 21 k-points): 9 s on 4 vCPUs (AMD EPYC).", "Together these used 6.2 vCPU-minutes."]}}